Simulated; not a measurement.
{"material": "amorphous Ca₀.₆Ti₀.₄O₁.₄ on GaN", "family": "amorphous insulators on GaN and silicon carbide", "design": {"channel": "GaN", "host": "Ca", "guest": "Ti", "share": 0.4, "nitrogen": 0}, "what": "one periodic stack of amorphous Ca₀.₆Ti₀.₄O₁.₄ and GaN(0001), with two interfaces", "formula": "Ca28Ga120Ti19H18N120O75", "method": "Quenched from the melt with the learned potential PET-MAD, and partly relaxed in r²SCAN with the channel's inner planes held. The barriers use this stack's line-up, HSE06 edges for the channel, and dielectric-dependent PBE0 edges for the vibrating glass. The channel is two mirrored halves, whose backs are capped with hydrogen and face each other across a gap.", "check_against_measurements": {"summary": "Barriers for holes were compared with 18 photoemission values from three groups, mostly of simple oxides on GaN. A change of insulator within one group's values was 0.63 eV off, against 1.03 eV for predicting no change, but among the metal oxides alone it was hardly better than predicting no change. Barriers for electrons failed the same check (1.6 eV off, no better than no change), and oxynitrides, the interface's own dipole and the other properties are unchecked.", "properties": {"barrier for holes": {"bar": "missed, with an error in a change of 0.63 eV, where 0.5 was allowed and predicting no change gives 1.03", "least_change_taken_as_resolved": "0.65 eV"}}, "failed": {"barrier for electrons": "an error in a change of 1.63 eV, against a bar of 0.50 and 1.60 for predicting no change"}}, "known_limit": "Against 12 measured cases on GaN and SiC, ten of this method's conduction edges were within about 0.8 eV, as often high as low. MgO's was about 3 eV too low, and that of an oxide of Al and Ti 1.5 eV too high. So a change in the barrier for electrons between insulators was no better than predicting none.", "caveats": ["By our own rule, a cell is partly crystallised if its cations' strongest Bragg peak is over half a perfect crystal's. Glassy ones have 0.15 to 0.4 of it, and some lie between.", "The hybrid's gaps of these glasses can miss those of real films by about 2 eV either way. Silica's is 9.9 eV against a measured 8.9 (Afanas'ev and Stesmans, 2000), and MgO's barriers on GaN are 2.3 eV for holes and 0.1 for electrons, against a measured 1.2 and 2.8 (Supardan and colleagues, 2019)."], "quench_ps": 13.8, "partly_crystallised": false, "strongest_bragg_peak_of_the_cations": 0.184, "barriers_ev": {"electrons": 1.906, "holes": 0.898}, "r2scan_gap_at_one_k_point_ev": 1.936, "largest_force_left_ev_angstrom": 0.088, "structure_from_learned_potential": {"lattice_angstrom": [[9.567, 5.524, 0.0], [-9.567, 5.524, 0.0], [0.0, 0.0, 48.725]], "sites_fractional": [["Ga", 0.9992, 0.4974, 0.5754], ["Ga", 0.1644, 0.8302, 0.5755], ["Ga", 0.9991, 0.9991, 0.5777], ["Ga", 0.1695, 0.3352, 0.5785], ["Ga", 0.3328, 0.6643, 0.5735], ["Ga", 0.3318, 0.1684, 0.5685], ["Ga", 0.5044, 0.5077, 0.5798], ["Ga", 0.6627, 0.8344, 0.5768], ["Ga", 0.4991, 0.9991, 0.5745], ["Ga", 0.6707, 0.338, 0.5756], ["Ga", 0.8373, 0.6681, 0.5764], ["Ga", 0.834, 0.1666, 0.5775], ["N", 0.1651, 0.6655, 0.5618], ["N", 0.331, 0.9994, 0.5626], ["N", 0.1643, 0.1667, 0.5624], ["N", 0.3364, 0.4984, 0.5631], ["N", 0.4984, 0.8336, 0.5615], ["N", 0.5013, 0.3369, 0.5638], ["N", 0.6702, 0.6698, 0.5638], ["N", 0.8321, 0.9986, 0.5635], ["N", 0.6658, 0.1681, 0.5631], ["N", 0.8351, 0.5019, 0.562], ["N", 0.0015, 0.8346, 0.5629], ["N", 0.0022, 0.3326, 0.5633], ["Ga", 0.166, 0.666, 0.5222], ["Ga", 0.3329, 0.9981, 0.5217], ["Ga", 0.1637, 0.1667, 0.5222], ["Ga", 0.3338, 0.4987, 0.5232], ["Ga", 0.5005, 0.833, 0.522], ["Ga", 0.5024, 0.3365, 0.5224], ["Ga", 0.6671, 0.6673, 0.5235], ["Ga", 0.8328, 0.9996, 0.5234], ["Ga", 0.6676, 0.1672, 0.5229], ["Ga", 0.8343, 0.501, 0.5224], ["Ga", 0.9997, 0.8336, 0.5229], ["Ga", 0.0005, 0.3331, 0.5232], ["N", 0.0, 0.5, 0.5094], ["N", 0.1667, 0.8333, 0.5094], ["N", 0.0, 0.0, 0.5094], ["N", 0.1667, 0.3333, 0.5094], ["N", 0.3333, 0.6667, 0.5094], ["N", 0.3333, 0.1667, 0.5094], ["N", 0.5, 0.5, 0.5094], ["N", 0.6667, 0.8333, 0.5094], ["N", 0.5, 0.0, 0.5094], ["N", 0.6667, 0.3333, 0.5094], ["N", 0.8333, 0.6667, 0.5094], ["N", 0.8333, 0.1667, 0.5094], ["Ga", 0.0, 0.5, 0.4692], ["Ga", 0.1667, 0.8333, 0.4692], ["Ga", 0.0, 0.0, 0.4692], ["Ga", 0.1667, 0.3333, 0.4692], ["Ga", 0.3333, 0.6667, 0.4692], ["Ga", 0.3333, 0.1667, 0.4692], ["Ga", 0.5, 0.5, 0.4692], ["Ga", 0.6667, 0.8333, 0.4692], ["Ga", 0.5, 0.0, 0.4692], ["Ga", 0.6667, 0.3333, 0.4692], ["Ga", 0.8333, 0.6667, 0.4692], ["Ga", 0.8333, 0.1667, 0.4692], ["N", 0.1667, 0.6667, 0.4561], ["N", 0.3333, 1.0, 0.4561], ["N", 0.1667, 0.1667, 0.4561], ["N", 0.3333, 0.5, 0.4561], ["N", 0.5, 0.8333, 0.4561], ["N", 0.5, 0.3333, 0.4561], ["N", 0.6667, 0.6667, 0.4561], ["N", 0.8333, 1.0, 0.4561], ["N", 0.6667, 0.1667, 0.4561], ["N", 0.8333, 0.5, 0.4561], ["N", 0.0, 0.8333, 0.4561], ["N", 1.0, 0.3333, 0.4561], ["Ga", 0.1667, 0.6667, 0.4159], ["Ga", 0.3333, 1.0, 0.4159], ["Ga", 0.1667, 0.1667, 0.4159], ["Ga", 0.3333, 0.5, 0.4159], ["Ga", 0.5, 0.8333, 0.4159], ["Ga", 0.5, 0.3333, 0.4159], ["Ga", 0.6667, 0.6667, 0.4159], ["Ga", 0.8333, 1.0, 0.4159], ["Ga", 0.6667, 0.1667, 0.4159], ["Ga", 0.8333, 0.5, 0.4159], ["Ga", 0.0, 0.8333, 0.4159], ["Ga", 1.0, 0.3333, 0.4159], ["N", 0.0, 0.5, 0.4028], ["N", 0.1667, 0.8333, 0.4028], ["N", 0.0, 0.0, 0.4028], ["N", 0.1667, 0.3333, 0.4028], ["N", 0.3333, 0.6667, 0.4028], ["N", 0.3333, 0.1667, 0.4028], ["N", 0.5, 0.5, 0.4028], ["N", 0.6667, 0.8333, 0.4028], ["N", 0.5, 0.0, 0.4028], ["N", 0.6667, 0.3333, 0.4028], ["N", 0.8333, 0.6667, 0.4028], ["N", 0.8333, 0.1667, 0.4028], ["Ga", 0.0, 0.5, 0.3626], ["Ga", 0.1667, 0.8333, 0.3626], ["Ga", 0.0, 0.0, 0.3626], ["Ga", 0.1667, 0.3333, 0.3626], ["Ga", 0.3333, 0.6667, 0.3626], ["Ga", 0.3333, 0.1667, 0.3626], ["Ga", 0.5, 0.5, 0.3626], ["Ga", 0.6667, 0.8333, 0.3626], ["Ga", 0.5, 0.0, 0.3626], ["Ga", 0.6667, 0.3333, 0.3626], ["Ga", 0.8333, 0.6667, 0.3626], ["Ga", 0.8333, 0.1667, 0.3626], ["N", 0.1667, 0.6667, 0.3495], ["N", 0.3333, 1.0, 0.3495], ["N", 0.1667, 0.1667, 0.3495], ["N", 0.3333, 0.5, 0.3495], ["N", 0.5, 0.8333, 0.3495], ["N", 0.5, 0.3333, 0.3495], ["N", 0.6667, 0.6667, 0.3495], ["N", 0.8333, 1.0, 0.3495], ["N", 0.6667, 0.1667, 0.3495], ["N", 0.8333, 0.5, 0.3495], ["N", 0.0, 0.8333, 0.3495], ["N", 1.0, 0.3333, 0.3495], ["H", 0.3333, 1.0, 0.3286], ["H", 0.1667, 0.1667, 0.3286], ["H", 0.3333, 0.5, 0.3286], ["H", 0.5, 0.8333, 0.3286], ["H", 0.6667, 0.6667, 0.3286], ["H", 0.6667, 0.1667, 0.3286], ["H", 0.8333, 0.5, 0.3286], ["H", 0.0, 0.8333, 0.3286], ["H", 1.0, 0.3333, 0.3286], ["Ga", 0.0014, 0.5088, 0.9999], ["Ga", 0.179, 0.8328, 0.9968], ["Ga", 0.9929, 0.9868, 0.999], ["Ga", 0.167, 0.3333, 0.0068], ["Ga", 0.33, 0.6615, 0.0009], ["Ga", 0.3309, 0.1684, 0.9972], ["Ga", 0.5025, 0.4978, 0.9964], ["Ga", 0.6673, 0.8409, 0.9981], ["Ga", 0.5025, 0.9989, 0.006], ["Ga", 0.6616, 0.3286, 0.9981], ["Ga", 0.8335, 0.6662, 0.0067], ["Ga", 0.8369, 0.1608, 0.9978], ["N", 0.1685, 0.6677, 0.0142], ["N", 0.3358, 0.0039, 0.0124], ["N", 0.1596, 0.1607, 0.0128], ["N", 0.3377, 0.4975, 0.0137], ["N", 0.4961, 0.8287, 0.0141], ["N", 0.498, 0.3322, 0.0126], ["N", 0.6664, 0.6706, 0.0119], ["N", 0.8341, 0.9975, 0.0137], ["N", 0.6719, 0.1654, 0.0128], ["N", 0.8285, 0.4955, 0.0135], ["N", 0.0081, 0.8283, 0.0132], ["N", 0.9992, 0.3369, 0.0122], ["Ga", 0.1669, 0.6676, 0.0533], ["Ga", 0.332, 0.0005, 0.0531], ["Ga", 0.166, 0.1641, 0.0534], ["Ga", 0.3358, 0.5011, 0.0539], ["Ga", 0.4998, 0.8318, 0.054], ["Ga", 0.4996, 0.3333, 0.0522], ["Ga", 0.6646, 0.6672, 0.0531], ["Ga", 0.8334, 0.9997, 0.053], ["Ga", 0.6689, 0.1681, 0.0533], ["Ga", 0.8325, 0.4978, 0.0538], ["Ga", 0.0029, 0.8342, 0.0535], ["Ga", 0.9982, 0.3336, 0.0534], ["N", 0.0, 0.5, 0.0664], ["N", 0.1667, 0.8333, 0.0664], ["N", 0.0, 0.0, 0.0664], ["N", 0.1667, 0.3333, 0.0664], ["N", 0.3333, 0.6667, 0.0664], ["N", 0.3333, 0.1667, 0.0664], ["N", 0.5, 0.5, 0.0664], ["N", 0.6667, 0.8333, 0.0664], ["N", 0.5, 0.0, 0.0664], ["N", 0.6667, 0.3333, 0.0664], ["N", 0.8333, 0.6667, 0.0664], ["N", 0.8333, 0.1667, 0.0664], ["Ga", 0.0, 0.5, 0.1066], ["Ga", 0.1667, 0.8333, 0.1066], ["Ga", 0.0, 0.0, 0.1066], ["Ga", 0.1667, 0.3333, 0.1066], ["Ga", 0.3333, 0.6667, 0.1066], ["Ga", 0.3333, 0.1667, 0.1066], ["Ga", 0.5, 0.5, 0.1066], ["Ga", 0.6667, 0.8333, 0.1066], ["Ga", 0.5, 0.0, 0.1066], ["Ga", 0.6667, 0.3333, 0.1066], ["Ga", 0.8333, 0.6667, 0.1066], ["Ga", 0.8333, 0.1667, 0.1066], ["N", 0.1667, 0.6667, 0.1197], ["N", 0.3333, 1.0, 0.1197], ["N", 0.1667, 0.1667, 0.1197], ["N", 0.3333, 0.5, 0.1197], ["N", 0.5, 0.8333, 0.1197], ["N", 0.5, 0.3333, 0.1197], ["N", 0.6667, 0.6667, 0.1197], ["N", 0.8333, 1.0, 0.1197], ["N", 0.6667, 0.1667, 0.1197], ["N", 0.8333, 0.5, 0.1197], ["N", 0.0, 0.8333, 0.1197], ["N", 1.0, 0.3333, 0.1197], ["Ga", 0.1667, 0.6667, 0.1599], ["Ga", 0.3333, 1.0, 0.1599], ["Ga", 0.1667, 0.1667, 0.1599], ["Ga", 0.3333, 0.5, 0.1599], ["Ga", 0.5, 0.8333, 0.1599], ["Ga", 0.5, 0.3333, 0.1599], ["Ga", 0.6667, 0.6667, 0.1599], ["Ga", 0.8333, 1.0, 0.1599], ["Ga", 0.6667, 0.1667, 0.1599], ["Ga", 0.8333, 0.5, 0.1599], ["Ga", 0.0, 0.8333, 0.1599], ["Ga", 1.0, 0.3333, 0.1599], ["N", 0.0, 0.5, 0.173], ["N", 0.1667, 0.8333, 0.173], ["N", 0.0, 0.0, 0.173], ["N", 0.1667, 0.3333, 0.173], ["N", 0.3333, 0.6667, 0.173], ["N", 0.3333, 0.1667, 0.173], ["N", 0.5, 0.5, 0.173], ["N", 0.6667, 0.8333, 0.173], ["N", 0.5, 0.0, 0.173], ["N", 0.6667, 0.3333, 0.173], ["N", 0.8333, 0.6667, 0.173], ["N", 0.8333, 0.1667, 0.173], ["Ga", 0.0, 0.5, 0.2132], ["Ga", 0.1667, 0.8333, 0.2132], ["Ga", 0.0, 0.0, 0.2132], ["Ga", 0.1667, 0.3333, 0.2132], ["Ga", 0.3333, 0.6667, 0.2132], ["Ga", 0.3333, 0.1667, 0.2132], ["Ga", 0.5, 0.5, 0.2132], ["Ga", 0.6667, 0.8333, 0.2132], ["Ga", 0.5, 0.0, 0.2132], ["Ga", 0.6667, 0.3333, 0.2132], ["Ga", 0.8333, 0.6667, 0.2132], ["Ga", 0.8333, 0.1667, 0.2132], ["N", 0.1667, 0.6667, 0.2263], ["N", 0.3333, 1.0, 0.2263], ["N", 0.1667, 0.1667, 0.2263], ["N", 0.3333, 0.5, 0.2263], ["N", 0.5, 0.8333, 0.2263], ["N", 0.5, 0.3333, 0.2263], ["N", 0.6667, 0.6667, 0.2263], ["N", 0.8333, 1.0, 0.2263], ["N", 0.6667, 0.1667, 0.2263], ["N", 0.8333, 0.5, 0.2263], ["N", 0.0, 0.8333, 0.2263], ["N", 1.0, 0.3333, 0.2263], ["H", 0.3333, 1.0, 0.2473], ["H", 0.1667, 0.1667, 0.2473], ["H", 0.3333, 0.5, 0.2473], ["H", 0.5, 0.8333, 0.2473], ["H", 0.6667, 0.6667, 0.2473], ["H", 0.6667, 0.1667, 0.2473], ["H", 0.8333, 0.5, 0.2473], ["H", 0.0, 0.8333, 0.2473], ["H", 1.0, 0.3333, 0.2473], ["O", 0.8277, 0.165, 0.6142], ["Ti", 0.0879, 0.6517, 0.7979], ["O", 0.9816, 0.0963, 0.7163], ["Ca", 0.9928, 0.1643, 0.6381], ["O", 0.16, 0.0731, 0.8548], ["O", 0.337, 0.706, 0.9133], ["Ti", 0.8332, 0.505, 0.6343], ["Ca", 0.4882, 0.3203, 0.9364], ["O", 0.5949, 0.9553, 0.6594], ["Ca", 0.7127, 0.7122, 0.6395], ["Ti", 0.6621, 0.3962, 0.6898], ["O", 0.9999, 0.5512, 0.9634], ["Ca", 0.5058, 0.6824, 0.9368], ["Ca", 0.0958, 0.8326, 0.8594], ["O", 0.8668, 0.1597, 0.9613], ["Ti", 0.8888, 0.9005, 0.7061], ["O", 0.5452, 0.8479, 0.8], ["Ca", 0.0918, 0.1382, 0.9411], ["Ti", 0.7003, 0.9776, 0.8201], ["Ca", 0.8682, 0.9138, 0.8831], ["O", 0.1808, 0.3209, 0.6151], ["O", 0.4824, 0.9855, 0.6124], ["O", 0.7928, 0.605, 0.7804], ["Ca", 0.8749, 0.6015, 0.7387], ["O", 0.0955, 0.6451, 0.7597], ["Ca", 0.2449, 0.3029, 0.7637], ["O", 0.3052, 0.6245, 0.9646], ["O", 0.552, 0.1879, 0.7025], ["O", 0.6175, 0.8191, 0.6141], ["Ti", 0.1656, 0.6079, 0.9401], ["O", 0.8557, 0.6637, 0.6147], ["Ti", 0.8553, 0.5236, 0.8726], ["O", 0.8654, 0.699, 0.8685], ["Ca", 0.0781, 0.9059, 0.645], ["O", 0.3985, 0.8664, 0.7236], ["O", 0.7415, 0.5448, 0.6628], ["O", 0.271, 0.412, 0.7192], ["O", 0.4803, 0.3292, 0.6743], ["O", 0.0699, 0.3645, 0.7534], ["O", 0.7821, 0.4136, 0.9027], ["O", 0.2075, 0.3896, 0.8101], ["O", 0.2035, 0.2089, 0.6762], ["O", 0.8124, 0.9197, 0.837], ["O", 0.0927, 0.4369, 0.9266], ["O", 0.0405, 0.5831, 0.8621], ["Ti", 0.2459, 0.1189, 0.8886], ["Ti", 0.1186, 0.4527, 0.8322], ["Ca", 0.0443, 0.1382, 0.8212], ["O", 0.6208, 0.062, 0.8396], ["Ti", 0.7473, 0.0051, 0.9316], ["O", 0.9826, 0.4734, 0.809], ["Ti", 0.613, 0.4737, 0.7883], ["O", 0.6968, 0.3642, 0.6133], ["Ca", 0.6093, 0.9924, 0.7041], ["O", 0.9862, 0.8269, 0.7238], ["O", 0.1683, 0.8139, 0.6139], ["O", 0.2503, 0.2642, 0.9055], ["O", 0.9951, 0.2892, 0.8474], ["O", 0.3147, 0.7543, 0.6564], ["O", 0.9149, 0.1056, 0.9101], ["O", 0.4189, 0.1387, 0.8972], ["Ca", 0.5117, 0.5875, 0.7277], ["Ca", 0.6362, 0.1968, 0.8798], ["O", 0.0636, 0.7906, 0.8123], ["O", 0.8277, 0.1206, 0.8005], ["Ca", 0.8966, 0.1235, 0.7578], ["O", 0.7078, 0.827, 0.7166], ["O", 0.8929, 0.8853, 0.6696], ["O", 0.0031, 0.5139, 0.6138], ["O", 0.0105, 0.9995, 0.6145], ["Ca", 0.0904, 0.3182, 0.8896], ["O", 0.6328, 0.0664, 0.9191], ["Ti", 0.4841, 0.8475, 0.6325], ["O", 0.3649, 0.9485, 0.7758], ["Ti", 0.3634, 0.1603, 0.6943], ["O", 0.3029, 0.1764, 0.9612], ["O", 0.6562, 0.3127, 0.9618], ["O", 0.9715, 0.9371, 0.9634], ["Ti", 0.223, 0.6685, 0.8819], ["O", 0.5914, 0.5571, 0.8181], ["O", 0.7002, 0.8422, 0.9133], ["Ca", 0.4179, 0.6004, 0.8016], ["O", 0.6377, 0.8805, 0.9635], ["O", 0.802, 0.3548, 0.6618], ["O", 0.3631, 0.655, 0.7564], ["O", 0.6287, 0.0233, 0.7511], ["O", 0.108, 0.9662, 0.9066], ["Ca", 0.3807, 0.9377, 0.9211], ["O", 0.2397, 0.5262, 0.8642], ["Ca", 0.2209, 0.7899, 0.6939], ["Ti", 0.1719, 0.6682, 0.6299], ["Ti", 0.4548, 0.8694, 0.7586], ["O", 0.0745, 0.0916, 0.7773], ["O", 0.3034, 0.841, 0.8671], ["O", 0.2438, 0.668, 0.8135], ["Ti", 0.1744, 0.5402, 0.7425], ["O", 0.0297, 0.615, 0.6612], ["O", 0.6501, 0.4903, 0.7182], ["Ca", 0.0199, 0.7933, 0.9382], ["O", 0.1263, 0.5654, 0.7085], ["O", 0.6019, 0.3015, 0.7879], ["O", 0.0254, 0.3195, 0.6787], ["O", 0.3195, 0.6673, 0.6112], ["O", 0.312, 0.1477, 0.7312], ["Ca", 0.8473, 0.3388, 0.9395], ["O", 0.2171, 0.8335, 0.9602], ["O", 0.5258, 0.5226, 0.6165], ["O", 0.7392, 0.3944, 0.8494], ["O", 0.1068, 0.6887, 0.9109], ["O", 0.8435, 0.4224, 0.7111], ["O", 0.2674, 0.9991, 0.6769], ["Ca", 0.8167, 0.721, 0.8218], ["Ca", 0.3572, 0.3825, 0.643], ["Ca", 0.7669, 0.287, 0.8138], ["O", 0.5175, 0.5123, 0.9598], ["Ca", 0.6603, 0.1661, 0.6365], ["O", 0.4734, 0.4736, 0.7678], ["Ti", 0.1258, 0.2663, 0.7009], ["Ca", 0.5188, 0.1685, 0.7504], ["Ti", 0.9654, 0.4503, 0.6842], ["Ca", 0.3915, 0.9059, 0.8224], ["Ca", 0.1459, 0.9547, 0.7584]]}, "structure_after_r2scan": {"lattice_angstrom": [[9.567, 5.524, 0.0], [-9.567, 5.524, 0.0], [0.0, 0.0, 48.725]], "sites_fractional": [["Ga", 0.0005, 0.4991, 0.5754], ["Ga", 0.164, 0.8318, 0.5762], ["Ga", 0.9986, 0.9991, 0.5777], ["Ga", 0.1717, 0.3367, 0.5777], ["Ga", 0.3327, 0.666, 0.5734], ["Ga", 0.3319, 0.169, 0.5687], ["Ga", 0.5041, 0.508, 0.5798], ["Ga", 0.6627, 0.8343, 0.5767], ["Ga", 0.4998, 0.9998, 0.5748], ["Ga", 0.6709, 0.3375, 0.5756], ["Ga", 0.8367, 0.6673, 0.576], ["Ga", 0.8338, 0.167, 0.577], ["N", 0.1651, 0.6678, 0.5619], ["N", 0.3314, 0.9997, 0.5629], ["N", 0.1642, 0.1665, 0.5622], ["N", 0.3377, 0.5011, 0.5629], ["N", 0.4991, 0.8348, 0.5615], ["N", 0.5018, 0.3373, 0.5638], ["N", 0.67, 0.6699, 0.5637], ["N", 0.8318, 0.9987, 0.5633], ["N", 0.6658, 0.1683, 0.5628], ["N", 0.8354, 0.5013, 0.5619], ["N", 0.0014, 0.8347, 0.5629], ["N", 0.0031, 0.334, 0.5632], ["Ga", 0.1659, 0.6665, 0.5223], ["Ga", 0.3328, 0.998, 0.522], ["Ga", 0.1637, 0.1666, 0.5222], ["Ga", 0.3341, 0.4993, 0.5231], ["Ga", 0.5006, 0.8333, 0.5221], ["Ga", 0.5025, 0.3367, 0.5226], ["Ga", 0.6671, 0.6674, 0.5235], ["Ga", 0.8328, 0.9995, 0.5234], ["Ga", 0.6674, 0.1672, 0.5229], ["Ga", 0.8344, 0.5009, 0.5224], ["Ga", 0.9998, 0.8337, 0.5231], ["Ga", 0.0006, 0.3334, 0.5233], ["N", 0.0, 0.5, 0.5094], ["N", 0.1667, 0.8333, 0.5094], ["N", 0.0, 0.0, 0.5094], ["N", 0.1667, 0.3333, 0.5094], ["N", 0.3333, 0.6667, 0.5094], ["N", 0.3333, 0.1667, 0.5094], ["N", 0.5, 0.5, 0.5094], ["N", 0.6667, 0.8333, 0.5094], ["N", 0.5, 0.0, 0.5094], ["N", 0.6667, 0.3333, 0.5094], ["N", 0.8333, 0.6667, 0.5094], ["N", 0.8333, 0.1667, 0.5094], ["Ga", 0.0, 0.5, 0.4692], ["Ga", 0.1667, 0.8333, 0.4692], ["Ga", 0.0, 0.0, 0.4692], ["Ga", 0.1667, 0.3333, 0.4692], ["Ga", 0.3333, 0.6667, 0.4692], ["Ga", 0.3333, 0.1667, 0.4692], ["Ga", 0.5, 0.5, 0.4692], ["Ga", 0.6667, 0.8333, 0.4692], ["Ga", 0.5, 0.0, 0.4692], ["Ga", 0.6667, 0.3333, 0.4692], ["Ga", 0.8333, 0.6667, 0.4692], ["Ga", 0.8333, 0.1667, 0.4692], ["N", 0.1667, 0.6667, 0.4561], ["N", 0.3333, 1.0, 0.4561], ["N", 0.1667, 0.1667, 0.4561], ["N", 0.3333, 0.5, 0.4561], ["N", 0.5, 0.8333, 0.4561], ["N", 0.5, 0.3333, 0.4561], ["N", 0.6667, 0.6667, 0.4561], ["N", 0.8333, 1.0, 0.4561], ["N", 0.6667, 0.1667, 0.4561], ["N", 0.8333, 0.5, 0.4561], ["N", 0.0, 0.8333, 0.4561], ["N", 1.0, 0.3333, 0.4561], ["Ga", 0.1667, 0.6667, 0.4159], ["Ga", 0.3333, 1.0, 0.4159], ["Ga", 0.1667, 0.1667, 0.4159], ["Ga", 0.3333, 0.5, 0.4159], ["Ga", 0.5, 0.8333, 0.4159], ["Ga", 0.5, 0.3333, 0.4159], ["Ga", 0.6667, 0.6667, 0.4159], ["Ga", 0.8333, 1.0, 0.4159], ["Ga", 0.6667, 0.1667, 0.4159], ["Ga", 0.8333, 0.5, 0.4159], ["Ga", 0.0, 0.8333, 0.4159], ["Ga", 1.0, 0.3333, 0.4159], ["N", 0.0, 0.5, 0.4028], ["N", 0.1667, 0.8333, 0.4028], ["N", 0.0, 0.0, 0.4028], ["N", 0.1667, 0.3333, 0.4028], ["N", 0.3333, 0.6667, 0.4028], ["N", 0.3333, 0.1667, 0.4028], ["N", 0.5, 0.5, 0.4028], ["N", 0.6667, 0.8333, 0.4028], ["N", 0.5, 0.0, 0.4028], ["N", 0.6667, 0.3333, 0.4028], ["N", 0.8333, 0.6667, 0.4028], ["N", 0.8333, 0.1667, 0.4028], ["Ga", 0.0, 0.5, 0.3626], ["Ga", 0.1667, 0.8333, 0.3626], ["Ga", 0.0, 0.0, 0.3626], ["Ga", 0.1667, 0.3333, 0.3626], ["Ga", 0.3333, 0.6667, 0.3626], ["Ga", 0.3333, 0.1667, 0.3626], ["Ga", 0.5, 0.5, 0.3626], ["Ga", 0.6667, 0.8333, 0.3626], ["Ga", 0.5, 0.0, 0.3626], ["Ga", 0.6667, 0.3333, 0.3626], ["Ga", 0.8333, 0.6667, 0.3626], ["Ga", 0.8333, 0.1667, 0.3626], ["N", 0.1667, 0.6667, 0.3495], ["N", 0.3333, 1.0, 0.3495], ["N", 0.1667, 0.1667, 0.3495], ["N", 0.3333, 0.5, 0.3495], ["N", 0.5, 0.8333, 0.3495], ["N", 0.5, 0.3333, 0.3495], ["N", 0.6667, 0.6667, 0.3495], ["N", 0.8333, 1.0, 0.3495], ["N", 0.6667, 0.1667, 0.3495], ["N", 0.8333, 0.5, 0.3495], ["N", 0.0, 0.8333, 0.3495], ["N", 1.0, 0.3333, 0.3495], ["H", 0.3333, 1.0, 0.3286], ["H", 0.1667, 0.1667, 0.3286], ["H", 0.3333, 0.5, 0.3286], ["H", 0.5, 0.8333, 0.3286], ["H", 0.6667, 0.6667, 0.3286], ["H", 0.6667, 0.1667, 0.3286], ["H", 0.8333, 0.5, 0.3286], ["H", 0.0, 0.8333, 0.3286], ["H", 1.0, 0.3333, 0.3286], ["Ga", 0.0008, 0.5095, 0.9997], ["Ga", 0.1789, 0.8336, 0.997], ["Ga", 0.9921, 0.9874, 0.9989], ["Ga", 0.1669, 0.3337, 0.0066], ["Ga", 0.3283, 0.6607, 0.0006], ["Ga", 0.3298, 0.1695, 0.9972], ["Ga", 0.5024, 0.4987, 0.9964], ["Ga", 0.666, 0.8419, 0.9981], ["Ga", 0.502, 0.9985, 0.0051], ["Ga", 0.6603, 0.3283, 0.9981], ["Ga", 0.833, 0.6665, 0.0063], ["Ga", 0.8364, 0.1616, 0.9977], ["N", 0.1678, 0.6679, 0.0142], ["N", 0.3362, 0.0049, 0.0123], ["N", 0.1586, 0.1608, 0.013], ["N", 0.3375, 0.4979, 0.0136], ["N", 0.4945, 0.8282, 0.014], ["N", 0.4975, 0.333, 0.0126], ["N", 0.6665, 0.6718, 0.0119], ["N", 0.8335, 0.9982, 0.0136], ["N", 0.671, 0.1652, 0.0127], ["N", 0.8279, 0.4959, 0.0134], ["N", 0.0075, 0.829, 0.0131], ["N", 0.9992, 0.3376, 0.0121], ["Ga", 0.1669, 0.6676, 0.0532], ["Ga", 0.3325, 0.0008, 0.0529], ["Ga", 0.1658, 0.1643, 0.0533], ["Ga", 0.3359, 0.5011, 0.0536], ["Ga", 0.4994, 0.8319, 0.0538], ["Ga", 0.4995, 0.3335, 0.0521], ["Ga", 0.6646, 0.6674, 0.0529], ["Ga", 0.8333, 0.9998, 0.0528], ["Ga", 0.6685, 0.1677, 0.0531], ["Ga", 0.8322, 0.4979, 0.0536], ["Ga", 0.0029, 0.8342, 0.0534], ["Ga", 0.9981, 0.3338, 0.0532], ["N", 0.0, 0.5, 0.0664], ["N", 0.1667, 0.8333, 0.0664], ["N", 0.0, 0.0, 0.0664], ["N", 0.1667, 0.3333, 0.0664], ["N", 0.3333, 0.6667, 0.0664], ["N", 0.3333, 0.1667, 0.0664], ["N", 0.5, 0.5, 0.0664], ["N", 0.6667, 0.8333, 0.0664], ["N", 0.5, 0.0, 0.0664], ["N", 0.6667, 0.3333, 0.0664], ["N", 0.8333, 0.6667, 0.0664], ["N", 0.8333, 0.1667, 0.0664], ["Ga", 0.0, 0.5, 0.1066], ["Ga", 0.1667, 0.8333, 0.1066], ["Ga", 0.0, 0.0, 0.1066], ["Ga", 0.1667, 0.3333, 0.1066], ["Ga", 0.3333, 0.6667, 0.1066], ["Ga", 0.3333, 0.1667, 0.1066], ["Ga", 0.5, 0.5, 0.1066], ["Ga", 0.6667, 0.8333, 0.1066], ["Ga", 0.5, 0.0, 0.1066], ["Ga", 0.6667, 0.3333, 0.1066], ["Ga", 0.8333, 0.6667, 0.1066], ["Ga", 0.8333, 0.1667, 0.1066], ["N", 0.1667, 0.6667, 0.1197], ["N", 0.3333, 1.0, 0.1197], ["N", 0.1667, 0.1667, 0.1197], ["N", 0.3333, 0.5, 0.1197], ["N", 0.5, 0.8333, 0.1197], ["N", 0.5, 0.3333, 0.1197], ["N", 0.6667, 0.6667, 0.1197], ["N", 0.8333, 1.0, 0.1197], ["N", 0.6667, 0.1667, 0.1197], ["N", 0.8333, 0.5, 0.1197], ["N", 0.0, 0.8333, 0.1197], ["N", 1.0, 0.3333, 0.1197], ["Ga", 0.1667, 0.6667, 0.1599], ["Ga", 0.3333, 1.0, 0.1599], ["Ga", 0.1667, 0.1667, 0.1599], ["Ga", 0.3333, 0.5, 0.1599], ["Ga", 0.5, 0.8333, 0.1599], ["Ga", 0.5, 0.3333, 0.1599], ["Ga", 0.6667, 0.6667, 0.1599], ["Ga", 0.8333, 1.0, 0.1599], ["Ga", 0.6667, 0.1667, 0.1599], ["Ga", 0.8333, 0.5, 0.1599], ["Ga", 0.0, 0.8333, 0.1599], ["Ga", 1.0, 0.3333, 0.1599], ["N", 0.0, 0.5, 0.173], ["N", 0.1667, 0.8333, 0.173], ["N", 0.0, 0.0, 0.173], ["N", 0.1667, 0.3333, 0.173], ["N", 0.3333, 0.6667, 0.173], ["N", 0.3333, 0.1667, 0.173], ["N", 0.5, 0.5, 0.173], ["N", 0.6667, 0.8333, 0.173], ["N", 0.5, 0.0, 0.173], ["N", 0.6667, 0.3333, 0.173], ["N", 0.8333, 0.6667, 0.173], ["N", 0.8333, 0.1667, 0.173], ["Ga", 0.0, 0.5, 0.2132], ["Ga", 0.1667, 0.8333, 0.2132], ["Ga", 0.0, 0.0, 0.2132], ["Ga", 0.1667, 0.3333, 0.2132], ["Ga", 0.3333, 0.6667, 0.2132], ["Ga", 0.3333, 0.1667, 0.2132], ["Ga", 0.5, 0.5, 0.2132], ["Ga", 0.6667, 0.8333, 0.2132], ["Ga", 0.5, 0.0, 0.2132], ["Ga", 0.6667, 0.3333, 0.2132], ["Ga", 0.8333, 0.6667, 0.2132], ["Ga", 0.8333, 0.1667, 0.2132], ["N", 0.1667, 0.6667, 0.2263], ["N", 0.3333, 1.0, 0.2263], ["N", 0.1667, 0.1667, 0.2263], ["N", 0.3333, 0.5, 0.2263], ["N", 0.5, 0.8333, 0.2263], ["N", 0.5, 0.3333, 0.2263], ["N", 0.6667, 0.6667, 0.2263], ["N", 0.8333, 1.0, 0.2263], ["N", 0.6667, 0.1667, 0.2263], ["N", 0.8333, 0.5, 0.2263], ["N", 0.0, 0.8333, 0.2263], ["N", 1.0, 0.3333, 0.2263], ["H", 0.3333, 1.0, 0.2473], ["H", 0.1667, 0.1667, 0.2473], ["H", 0.3333, 0.5, 0.2473], ["H", 0.5, 0.8333, 0.2473], ["H", 0.6667, 0.6667, 0.2473], ["H", 0.6667, 0.1667, 0.2473], ["H", 0.8333, 0.5, 0.2473], ["H", 0.0, 0.8333, 0.2473], ["H", 1.0, 0.3333, 0.2473], ["O", 0.8279, 0.1667, 0.6136], ["Ti", 0.0835, 0.6541, 0.7992], ["O", 0.9685, 0.0906, 0.7149], ["Ca", 0.0001, 0.1768, 0.6366], ["O", 0.1613, 0.0761, 0.8543], ["O", 0.3345, 0.7056, 0.9134], ["Ti", 0.8344, 0.5022, 0.6338], ["Ca", 0.4875, 0.3223, 0.9364], ["O", 0.5979, 0.9546, 0.6597], ["Ca", 0.7198, 0.7154, 0.6393], ["Ti", 0.6699, 0.4021, 0.6899], ["O", 0.9966, 0.5512, 0.9633], ["Ca", 0.5031, 0.6847, 0.9371], ["Ca", 0.092, 0.8332, 0.8607], ["O", 0.8665, 0.1631, 0.9611], ["Ti", 0.8805, 0.8938, 0.7064], ["O", 0.5448, 0.843, 0.8003], ["Ca", 0.0887, 0.14, 0.941], ["Ti", 0.7, 0.9752, 0.8203], ["Ca", 0.862, 0.9114, 0.8837], ["O", 0.1906, 0.325, 0.614], ["O", 0.4869, 0.9887, 0.6127], ["O", 0.7861, 0.6057, 0.7812], ["Ca", 0.8685, 0.6041, 0.7397], ["O", 0.0893, 0.6519, 0.7607], ["Ca", 0.2467, 0.3017, 0.7615], ["O", 0.301, 0.6211, 0.9645], ["O", 0.5649, 0.1874, 0.7044], ["O", 0.6186, 0.8178, 0.6139], ["Ti", 0.1633, 0.6098, 0.9398], ["O", 0.8504, 0.6562, 0.6138], ["Ti", 0.8492, 0.5228, 0.8735], ["O", 0.8591, 0.6975, 0.8694], ["Ca", 0.0982, 0.9403, 0.6477], ["O", 0.4046, 0.8575, 0.7242], ["O", 0.7402, 0.5417, 0.6621], ["O", 0.2745, 0.3818, 0.7154], ["O", 0.4808, 0.3206, 0.6754], ["O", 0.0753, 0.3689, 0.7536], ["O", 0.7724, 0.4113, 0.9033], ["O", 0.2046, 0.3885, 0.8099], ["O", 0.1776, 0.1856, 0.67], ["O", 0.8113, 0.9182, 0.8375], ["O", 0.0861, 0.4416, 0.9246], ["O", 0.0346, 0.5825, 0.8634], ["Ti", 0.242, 0.1204, 0.8883], ["Ti", 0.1169, 0.4521, 0.8317], ["Ca", 0.0464, 0.1396, 0.8206], ["O", 0.6207, 0.06, 0.8397], ["Ti", 0.7439, 0.008, 0.9316], ["O", 0.9795, 0.4738, 0.8091], ["Ti", 0.6098, 0.4698, 0.7894], ["O", 0.698, 0.3597, 0.6132], ["Ca", 0.6151, 0.9815, 0.705], ["O", 0.9786, 0.8289, 0.7261], ["O", 0.1671, 0.8214, 0.6149], ["O", 0.2424, 0.2639, 0.9051], ["O", 0.9907, 0.2877, 0.8466], ["O", 0.3198, 0.7547, 0.6563], ["O", 0.9101, 0.1061, 0.9099], ["O", 0.4136, 0.1374, 0.8971], ["Ca", 0.5047, 0.5792, 0.7271], ["Ca", 0.6301, 0.1968, 0.8798], ["O", 0.0569, 0.7904, 0.8138], ["O", 0.8263, 0.1166, 0.8003], ["Ca", 0.9021, 0.1296, 0.7577], ["O", 0.6969, 0.8172, 0.7153], ["O", 0.8939, 0.8735, 0.6704], ["O", 0.007, 0.5184, 0.6136], ["O", 0.0091, 0.0013, 0.6144], ["Ca", 0.0828, 0.3163, 0.8889], ["O", 0.6287, 0.0675, 0.9186], ["Ti", 0.4866, 0.848, 0.6326], ["O", 0.3693, 0.9454, 0.7762], ["Ti", 0.3841, 0.1566, 0.6967], ["O", 0.3004, 0.1833, 0.9615], ["O", 0.6521, 0.3111, 0.9618], ["O", 0.9683, 0.9384, 0.9632], ["Ti", 0.2179, 0.6654, 0.8821], ["O", 0.5846, 0.5505, 0.8192], ["O", 0.6948, 0.8443, 0.9136], ["Ca", 0.4155, 0.5943, 0.8019], ["O", 0.634, 0.8848, 0.9638], ["O", 0.8104, 0.3583, 0.6615], ["O", 0.3575, 0.6458, 0.7573], ["O", 0.6321, 0.0198, 0.7519], ["O", 0.102, 0.9659, 0.9058], ["Ca", 0.3761, 0.9351, 0.9201], ["O", 0.2352, 0.5256, 0.8637], ["Ca", 0.231, 0.7881, 0.6942], ["Ti", 0.1732, 0.6753, 0.6303], ["Ti", 0.4601, 0.866, 0.7597], ["O", 0.0766, 0.0947, 0.7765], ["O", 0.2991, 0.8379, 0.8671], ["O", 0.2406, 0.6682, 0.8136], ["Ti", 0.169, 0.5484, 0.745], ["O", 0.0377, 0.6176, 0.6619], ["O", 0.6514, 0.496, 0.7175], ["Ca", 0.0198, 0.7973, 0.9385], ["O", 0.1339, 0.5648, 0.7094], ["O", 0.6076, 0.3014, 0.7887], ["O", 0.0311, 0.3244, 0.6777], ["O", 0.3189, 0.6746, 0.6107], ["O", 0.32, 0.1386, 0.7326], ["Ca", 0.8444, 0.3413, 0.9395], ["O", 0.217, 0.8358, 0.9603], ["O", 0.5255, 0.5203, 0.6165], ["O", 0.7373, 0.3942, 0.8498], ["O", 0.1087, 0.697, 0.9114], ["O", 0.8489, 0.4346, 0.7107], ["O", 0.2833, 0.9994, 0.6781], ["Ca", 0.8099, 0.7171, 0.8229], ["Ca", 0.3609, 0.377, 0.6433], ["Ca", 0.7692, 0.2845, 0.8151], ["O", 0.5198, 0.5156, 0.9597], ["Ca", 0.6642, 0.1655, 0.6377], ["O", 0.4734, 0.4699, 0.7679], ["Ti", 0.1215, 0.2506, 0.6976], ["Ca", 0.5252, 0.1629, 0.7524], ["Ti", 0.9733, 0.4554, 0.6844], ["Ca", 0.3918, 0.9033, 0.8232], ["Ca", 0.1461, 0.9531, 0.7593]]}, "definitions": "The barrier for holes is the channel's valence edge less the insulator's, and that for electrons is the insulator's conduction edge less the channel's. By our own rule, the glass's valence edge passes over one filled level for every 20 anions, which in oxides usually puts it 0.2 to 0.7 eV under the highest, and with nitrogen can put it further. Its conduction edge passes over up to as many empty levels that are spread over fewer than ten atoms.", "run_times": ["r²SCAN and HSE06 on the channel's crystal (4 atoms): 11 s on 16 vCPUs (Intel Xeon).", "melt, quench and vibrations of the glass with PET-MAD, 6 runs (108 atoms): 1,828 to 1,943 s each on 4 vCPUs (AMD EPYC).", "r²SCAN relaxation of the glass in the DFT code, 6 runs (108 atoms): 170 to 753 s each on 16 vCPUs (AMD EPYC, Intel Xeon).", "levels of the glass in the DFT code, once with HSE06 and twice with dielectric-dependent PBE0, 6 runs (108 atoms): 351 to 775 s each on 16 vCPUs (AMD EPYC, Intel Xeon).", "melt and quench of the insulator on the channel with PET-MAD, 10 runs (290 atoms): 640 to 1,522 s each on 16 vCPUs (AMD EPYC, Intel Xeon).", "r²SCAN relaxation of the stack in the DFT code, 10 runs (380 atoms): 439 to 1,402 s each on 16 vCPUs (Intel Xeon)."]}